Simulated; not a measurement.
{"conductor": "Nb (bcc)", "boundary": "Σ9 (221)[1-10] symmetric tilt boundary", "disorientation_deg": 38.9, "series": ["The resistance of grain boundaries in Nb (bcc): symmetric tilt about [1-10]", "The resistance of grain boundaries in Nb (bcc): the misorientation of the (114) twin, on other planes through [1-10]", "The resistance of the Σ9 (221)[1-10] symmetric tilt boundary in cubic conductors"], "method": "Landauer transmission at zero bias between two semi-infinite perfect crystals, from plane-wave PAW DFT in our DFT code, in r²SCAN, PBEsol and LAK (the meta-GGA of Lebeda, Aschebrock and Kümmel), all on one structure. The junction's potential comes from a slab of 91 atoms, with about 15 Å or more of each crystal, k-points that span 38 Å or more, a Gaussian smearing of 0.1 eV and no search for lower electronic states. Each crystal's potential comes from a bulk run of its own. The plane waves fade out smoothly around 330 eV in r²SCAN, 300 eV in PBEsol and 570 eV in LAK. The conductance per area, G, is averaged over the electrons' energies at 300 K, with the atoms at rest, and is summed over 242 inequivalent k-points in r²SCAN, which the program refined. With G₁ and G₂ the perfect crystals' ballistic conductances, the specific resistance is 1/G − (1/G₁ + 1/G₂)/2, a formula that takes the arriving electrons' directions to be randomised. 1 fΩ m² is 10⁻¹⁵ Ω m². In r²SCAN, PBEsol and LAK we left out the program's second self-consistent run, at 300 K and on refined k-points.", "structure_found_by": "The clean boundary is flat, ordered and at 0 K. 2,235 trials on interatomic potentials, ranked by the learned potential PET-MAD, proposed its forms. r²SCAN relaxed the best in a periodic bicrystal, whose boundaries are about 14 Å apart, and this is the lowest that ended soundly, or the simplest that ties with it. It was then set between two perfect crystals at r²SCAN's lattice, which were held at the offset of that bicrystal's grains, and r²SCAN relaxed the 20 Å between them again, in a slab with about 7 Å or more of each.", "tests": "On 15 ordered grain boundaries in 11 conductors, 25 Å of each crystal in the slab changed the resistance by at most 0.5%. Relaxing a region about 10 Å thicker around each of those boundaries changed its resistance by at most 2%. As a second code, SIESTA with TBtrans repeated 200 of our smaller ordered boundaries in PBEsol, on the same structures and by the same formula. Of those, 95 had a guest, and 183 were drawn at random. It gave no result on 2 more. Our DFT code's whole resistance differed from SIESTA's by a median 1.3%, and by at most 20%.", "lab_check": "This method missed its lab check. As a share of what measured polycrystals show for each boundary crossed, which is itself uncertain by up to twofold, the median resistance of clean coincidence boundaries was about 90% in Al, 20% in Cu and 20% in Ni. Against less certain measurements it was about 50% in Au and 80% in Mo. Aluminium's coherent twin resisted 9 times as much as in its one measurement, in each of two programs. Earlier studies by this method missed too, as real boundaries in bulk metals resisted more than the calculated ones.", "doubts": ["Some of these results are doubtful; see the notes after them."], "results": {"r²SCAN": {"specific_resistance_fOhm_m2": 0.539, "conductance_per_fOhm_m2": 0.9314, "perfect_crystal's_ballistic_conductance_per_fOhm_m2": 1.87, "percent_of_channels_reflected": 50.2, "program's_estimate_of_the_k_sum's_error_in_the_conductance_percent": 0.6}, "PBEsol": {"specific_resistance_fOhm_m2": 0.513, "conductance_per_fOhm_m2": 0.96, "perfect_crystal's_ballistic_conductance_per_fOhm_m2": 1.89, "percent_of_channels_reflected": 49.3, "program's_estimate_of_the_k_sum's_error_in_the_conductance_percent": 0.6}, "LAK": {"specific_resistance_fOhm_m2": 0.567, "conductance_per_fOhm_m2": 0.9003, "perfect_crystal's_ballistic_conductance_per_fOhm_m2": 1.84, "percent_of_channels_reflected": 51.1, "program's_estimate_of_the_k_sum's_error_in_the_conductance_percent": 0.6}}, "range_across_methods_as_percent_of_their_mean": 10.0, "resistivity_that_one_such_boundary_across_a_line_every_10_nm_would_add_uOhm_cm": {"r²SCAN": 5.39, "PBEsol": 5.13, "LAK": 5.67}, "copper_calculated_likewise": {"boundary": "Σ5 (210)[001] symmetric tilt boundary", "specific_resistance_fOhm_m2": {"r²SCAN": 0.142, "PBEsol": 0.14, "LAK": 0.146}, "this_boundary's_over_that": {"r²SCAN": 3.8, "PBEsol": 3.7, "LAK": 3.9}}, "the_boundary": {"about": "In r²SCAN, for the clean boundary in the periodic bicrystal. A bond joins atoms within 3.99 Å. An atom is disturbed if its neighbours lie, as a root mean square, over a tenth of the shortest bond from their places in either grain.", "lattice_constants_A": [3.303, 3.303, 3.303], "energy_J_m2": 1.252, "excess_volume_A3_per_A2": 0.09, "repeat's_area_A2": 32.7, "the_boundary's_plane_is": "a mirror", "disturbed_atoms_per_nm2": 21.4, "net_bonds_missing_per_nm2": 6.1, "shortest_distances_A": {"bicrystal": {"Nb–Nb": 2.5}, "bulk": {"Nb–Nb": 2.86}}}, "its_electrons": {"method": "r²SCAN", "percent_reflected_at_0.15_eV_below_the_Fermi_level_at_it_and_0.15_eV_above": [52, 50, 48], "least_and_most_Bader_charge_e": {"between_the_crystals": {"Nb": [-0.34, 0.28]}, "in_the_lower_crystal": {"Nb": 0.0}}}, "structure": {"repeat_in_the_plane_A": [[4.6718, 0.0, 0.0], [-2.3359, 7.0076, 0.0]], "lower_crystal": {"fills_the_heights_below_A": 4.174, "vectors_A": [[-4.6718, 0.0, 0.0], [-2.3359, -7.0076, 0.0], [-2.3359, -1.5572, 0.5506]], "atoms_A": [["Nb", 2.336, 0.0, 7.202]]}, "atoms_between_A": [["Nb", 2.336, 0.772, 4.442], ["Nb", 2.336, 6.219, 4.988], ["Nb", 0.0, 4.646, 5.542], ["Nb", 2.336, 3.087, 6.117], ["Nb", 0.0, 1.519, 6.649], ["Nb", 2.336, -0.038, 7.22], ["Nb", 2.336, 5.415, 7.742], ["Nb", 0.0, 3.857, 8.28], ["Nb", 2.336, 2.334, 8.881], ["Nb", 0.0, 0.767, 9.389], ["Nb", 0.0, 6.199, 9.975], ["Nb", 2.336, 4.653, 10.46], ["Nb", 0.0, 3.115, 11.11], ["Nb", 2.336, 1.58, 11.62], ["Nb", 0.0, 0.065, 12.012], ["Nb", 0.0, 5.399, 12.777], ["Nb", 2.336, 3.847, 13.09], ["Nb", 0.0, 2.44, 14.404], ["Nb", 2.336, 0.918, 14.404], ["Nb", 2.336, 6.374, 14.404], ["Nb", 2.336, 3.847, 15.719], ["Nb", 0.0, 5.399, 16.032], ["Nb", 0.0, 0.065, 16.797], ["Nb", 2.336, 1.58, 17.189], ["Nb", 0.0, 3.115, 17.699], ["Nb", 2.336, 4.653, 18.349], ["Nb", 0.0, 6.199, 18.834], ["Nb", 0.0, 0.767, 19.42], ["Nb", 2.336, 2.334, 19.928], ["Nb", 0.0, 3.857, 20.529], ["Nb", 2.336, 5.415, 21.067], ["Nb", 2.336, -0.038, 21.589], ["Nb", 0.0, 1.519, 22.16], ["Nb", 2.336, 3.087, 22.692], ["Nb", 0.0, 4.646, 23.266], ["Nb", 2.336, 6.219, 23.821], ["Nb", 2.336, 0.772, 24.367]], "upper_crystal": {"fills_the_heights_above_A": 24.635, "vectors_A": [[4.6718, 0.0, 0.0], [2.3359, 7.0076, 0.0], [2.3359, 1.5572, 0.5506]], "atoms_A": [["Nb", 2.336, 0.0, 21.607]]}}, "notes_on_the_results": {"doubts": ["In the transmission's longer slab r²SCAN leaves a force of 0.13 eV/Å on a relaxed atom."]}, "run_times": ["r²SCAN relaxation between two leads, in our DFT code (63 atoms): 171 s on 32 vCPUs (AMD EPYC 9755).", "r²SCAN transmission in our DFT code (91 atoms): 677 s on 32 vCPUs (Intel Xeon).", "PBEsol transmission in our DFT code (91 atoms): 537 s on 32 vCPUs (Intel Xeon).", "LAK transmission in our DFT code (91 atoms): 447 s on 32 vCPUs (Intel Xeon)."]}